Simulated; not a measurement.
{"formula": "NaInSnF6", "space_group": "P4_2nm", "property": "refractive index and optical absorption", "method": {"name": "r²SCAN by independent particles, moved to HSE06's gap, without excitons, local fields, phonons or spin–orbit coupling", "program": "dft", "known_error": "In our tests on 54 crystals with direct gaps over 1.2 eV, it missed the refractive index measured below the gap by 3% on average, while Abbe numbers were about a quarter too high, and absorption near the edge was often only half the measured."}, "notes": ["The onsets rest on HSE06's gap, which is too narrow in such halides, and leave out excitons, which lower a real edge and so take back part of that error. In our tests on five, that gap lay from 1.5 eV under the measured edge of absorption to 0.3 above it.", "The remaining notes are on the crystal's structure and ground state.", "The gap of a halide in r²SCAN is typically 25 to 35% too narrow, by our tests."], "values": {"refractive_index_at_long_wavelengths": 1.6, "electronic_permittivity": 2.57, "refractive_index_at_589_nm": 1.64, "refractive_index_at_589_nm_by_polarisation": {"across c": 1.63, "along c": 1.65}, "birefringence_at_long_wavelengths": 0.017, "birefringence_at_589_nm": 0.016, "abbe_number": 24, "onset_of_direct_absorption_at_1_per_μm_eV": 4.88, "onset_above_band_gap_eV": 0.05, "onset_of_direct_absorption_at_10_per_μm_eV": 4.89, "direct_absorption_at_589_nm_per_μm": 0, "efficiency_of_an_ideal_solar_cell_0.5_μm_thick_by_direct_absorption_percent": 0.0}, "structure": {"cell": {"a": 5.143, "c": 10.865}, "sites": [["Na", "2a", 0, 0, 0], ["In", "2a", 0, 0, 0.3331], ["Sn", "2a", 0, 0, 0.6734], ["F", "4c", 0.1823, 0.1823, 0.1844], ["F", "4c", 0.1986, 0.1986, 0.4665], ["F", "4c", 0.2053, 0.2053, 0.8265]], "relaxed_in": "r²SCAN", "starting_structure": "a calculated one from the Alexandria database"}, "ground_state": {"method": "r²SCAN", "program": "dft", "energy_above_hull_meV_per_atom": 52, "magnetic_order": "none"}, "notes_on_the_results": {"notes": ["Every transition is moved up by 0.86 eV, which makes the least direct gap 4.88 eV, as in HSE06. The band gap in HSE06 is 4.83 eV, and without phonons nothing is absorbed between the two.", "The transition across r²SCAN's least direct gap, at R, is allowed: its Kane energy 2|p|²/m is 2.24 eV, as a mean over polarisations (2.9 across c and 0.99 along c). Several states lie at each end, and the Kane energy is summed over those at one end.", "Up to 12 eV, the mean ε₂, smoothed by 0.1 eV, has 6 peaks, of which the lowest in energy and the most prominent are 3.8 at 5.1 eV, 1.7 at 7.0 eV, 1.6 at 8.4 eV and 1.9 at 10.3 eV."]}, "run_times": {"this_property": ["HSE06 single point with band energies (18 atoms, 16 k-points, bands at 4 k-points): 27 s on 16 vCPUs (Intel Xeon).", "r²SCAN single point with independent-particle optics (18 atoms, 64 k-points, 138 bands, k·p interpolation between the k-points): 80 s on 4 vCPUs (Intel Xeon).", "r²SCAN single point with independent-particle optics (18 atoms, 64 k-points, 1 k-point for the optics, 34 empty bands): 34 s on 4 vCPUs (Intel Xeon).", "Together these used 15 vCPU-minutes."]}}